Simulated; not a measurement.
{"formula": "Na2UTe2O10", "space_group": "C2/m", "property": "Bader charges", "method": {"name": "r²SCAN, with Bader's analysis of the density", "program": "our DFT code", "known_error": "In our tests on over 100 crystals, our DFT code's and VASP's mean charges of an element differed by 0.01 e in the median, and by about 0.3 e at most, in perchlorates, where our DFT code's match a calculation with all the electrons."}, "notes": ["Sites are numbered by element in the order of the structure's list, and are given only where an element's atoms differ by 0.05 e or more.", "A Bader charge is not an oxidation state: in a salt it's usually smaller, and in an alloy it also counts how the atoms share the space.", "Our own script averages the atoms' charges, and gives any maximum of the density on a bond between two like atoms of a non-metal or metalloid to those atoms.", "The values leave out spin–orbit coupling.", "The remaining notes are on the crystal's structure and ground state.", "Where empty 5f levels set the gap, that in r²SCAN can be far narrower than a hybrid functional's, and we haven't tested it against measurement.", "With spin–orbit coupling a gap in r²SCAN is usually too narrow, so it needn't be nearer the real one than the gap without."], "structure": {"cell": {"a": 12.559, "b": 3.894, "c": 8.565, "beta": 91.88}, "sites": [["Na", "4i", 0.282, 0, 0.2128], ["U", "2a", 0, 0, 0], ["Te", "4i", 0.4337, 0, 0.6477], ["O", "4i", 0.0486, 0, 0.3109], ["O", "4i", 0.1435, 0, 0.9816], ["O", "4i", 0.2943, 0, 0.693], ["O", "4i", 0.416, 0, 0.422], ["O", "4i", 0.4997, 0, 0.8544]], "relaxed_in": "r²SCAN", "starting_structure": "a calculated one from the Open Quantum Materials Database"}, "values": {"mean_charges_e": {"Na": 0.91, "U": 3.06, "Te": 3.4, "O": -1.17}, "charges_of_unlike_sites_e": {"O1": -1.26, "O2": -0.99, "O3": -1.2, "O4": -1.18, "O5": -1.21}, "mean_basin_volumes_Å3": {"Na": 9.0, "U": 14.1, "Te": 9.1, "O": 15.9}}, "ground_state": {"method": "r²SCAN", "program": "our DFT code", "energy_above_hull_meV_per_atom": 28, "magnetic_order": "none"}, "run_times": {"this_property": ["Our DFT code, r²SCAN single point with Bader charges (15 atoms, 200 k-points): 12 s on 16 vCPUs (AMD EPYC)."]}}